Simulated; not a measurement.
{"formula": "KI", "space_group": "Fm-3m", "property": "an insulator's onset of absorption, refractive index and limiting solar efficiency", "method": {"name": "an absorption spectrum, starting from the crystal as relaxed in r²SCAN+rVV10", "program": "dft", "settings": {"gap": "G0W0", "wavelength": 589, "thickness": 500}, "run_in": "r²SCAN+rVV10", "by_quantity": ["optical gap: r²SCAN+rVV10 with independent particles and G₀W₀'s gap, where absorption reaches 1 per μm", "band gap: G₀W₀ from r²SCAN", "birefringence: r²SCAN+rVV10 with independent particles and G₀W₀'s gap, at 589 nm; in size", "birefringence: r²SCAN+rVV10 with independent particles and G₀W₀'s gap, at long wavelengths; in size", "electronic permittivity: r²SCAN+rVV10 with independent particles and G₀W₀'s gap", "refractive index: r²SCAN+rVV10 with independent particles and G₀W₀'s gap, at 589 nm", "refractive index: r²SCAN+rVV10 with independent particles and G₀W₀'s gap, at long wavelengths"], "in_general": "Direct transitions are summed as independent particles, usually on r²SCAN's bands, and all are moved by one shift, to the chosen method's least direct gap. Excitons, local fields, phonons and spin–orbit coupling are left out. Abbe numbers are typically a quarter too high, and absorption near the edge is often only half the measured. The DFT code gives the shifted dielectric function and the gap's transitions, from few k-points, since it interpolates by k·p theory. Our own scripts work out the absorption, indices, Kane energy and a film's limiting efficiency under NREL's ASTM G173 spectrum.", "caveats": ["A shift to G₀W₀'s gap, with no excitons to draw the absorption back down, tends to make the index and its dispersion too low, most where the gap is wide."]}, "notes": ["A shift to G₀W₀'s gap, with no excitons to draw the absorption back down, tends to make the index and its dispersion too low, most where the gap is wide. Our tests of the index and the Abbe number were with HSE06's gap."], "structure": {"cell": {"a": 7.006}, "sites": [["K", "4a", 0, 0, 0], ["I", "4b", 0.5, 0.5, 0.5]], "relaxed_in": "r²SCAN+rVV10", "starting_structure": "a measured one from the Crystallography Open Database"}, "values": {"photon_energy_at_which_absorption_reaches_1_per_μm_in_eV": 6.59, "height_of_the_onset_of_absorption_above_the_band_gap_in_eV": 0.01, "Kane_energy_of_the_transition_across_the_least_direct_gap_in_eV": 8.8, "spread_of_the_onset_of_absorption_between_polarisations_in_eV": 0, "absorption_coefficient_at_589_nm_in_per_μm": 0, "limiting_solar_efficiency_of_a_film_500_nm_thick_in_%": 0, "refractive_index_at_589_nm": 1.66, "refractive_index_at_589_nm_if_that_lies_below_the_direct_gap": 1.66, "long-wave_refractive_index_by_independent_particles": 1.64, "electronic_permittivity_by_independent_particles": 2.68, "birefringence_at_589_nm": 0, "birefringence_at_589_nm_if_that_lies_below_the_direct_gap": 0, "long-wave_birefringence_by_independent_particles": 0, "Abbe_number": 41.7, "band_gap_by_G₀W₀_to_which_the_spectrum_is_moved_in_eV": 6.58}, "notes_on_the_results": {"notes": ["Optical spectrum by independent particles, in the DFT code with r²SCAN+rVV10, without excitons, local fields, phonons or spin–orbit coupling. Every transition is moved up by 2.00 eV, which makes the least direct gap the same as in G₀W₀ from r²SCAN, 6.58 eV. That is also its band gap.", "The transition across r²SCAN+rVV10's least direct gap, at Γ, is allowed: its Kane energy 2|p|²/m is 8.80 eV, as a mean over polarisations. That is summed over the 3 transitions within about 0.03 eV of the lowest.", "Averaged over polarisations, absorption reaches 1 per μm (10⁴ cm⁻¹) at 6.59 eV, which is 0.01 eV above the band gap of 6.58 eV, and 10 per μm at 7.14 eV. At 589 nm (2.10 eV) there is none.", "Up to 14 eV, the mean ε₂ has peaks of 6.2 at 8.4 eV, 6.3 at 10.5 eV and 1.4 at 13.8 eV.", "With the ions held, the mean permittivity is 2.68 in the static limit, for a long-wave index of 1.64. At 589 nm the refractive index is 1.66. The index rises by 0.0159 from 656 to 486 nm, for an Abbe number of 41.7.", "So wide a gap takes little sunlight: a film 500 nm thick would have a limiting efficiency of 0.0%."]}, "run_times": {"this_calculation": ["G₀W₀@r²SCAN quasiparticle energies with their ground state, 6 runs (2 atoms): from 3 s (2×2×2 k-mesh, 208 bands, 100 eV screening cutoff) to 5.3 min (2×2×2 k-mesh, 1,574 bands, 400 eV screening cutoff) on 4 vCPUs (Intel Xeon), summing to 6.7 min.", "r²SCAN+rVV10 single point with band energies (2 atoms, 5×5×5 k-mesh, bands at 7 k-points): 7 s on 4 vCPUs (Intel Xeon).", "r²SCAN+rVV10 single point with independent-particle optics, 2 runs (2 atoms, 6×6×6 k-mesh): 5 s (1 k-point for the optics, 9 empty bands) and 11 s (16 empty bands) on 4 vCPUs (Intel Xeon).", "Together these used 28 vCPU-minutes."]}}